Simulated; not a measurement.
{"formula": "Y2PdCu3", "space_group": "Fmmm", "property": "Bader charges", "method": {"name": "r²SCAN, with Bader's analysis of the density", "program": "our DFT code", "known_error": "In our tests on over 100 crystals, our DFT code's and VASP's mean charges of an element differed by 0.01 e in the median, and by about 0.3 e at most, in perchlorates, where our DFT code's match a calculation with all the electrons."}, "notes": ["A Bader charge is not an oxidation state: in a salt it's usually smaller, and in an alloy it also counts how the atoms share the space.", "Our own script averages the atoms' charges, and gives any maximum of the density on a bond between two like atoms of a non-metal or metalloid to those atoms.", "Electrons between the atoms, as in an electride, count as an atom's unless the density has a maximum there."], "structure": {"cell": {"a": 7.17, "b": 8.552, "c": 14.631}, "sites": [["Y", "8f", 0.25, 0.25, 0.25], ["Y", "8g", 0.2485, 0, 0], ["Pd", "8i", 0, 0, 0.1661], ["Cu", "8i", 0, 0, 0.3376], ["Cu", "16m", 0, 0.2434, 0.4184]], "relaxed_in": "r²SCAN", "starting_structure": "a calculated one from the Alexandria database"}, "values": {"mean_charges_e": {"Y": 1.72, "Pd": -1.3, "Cu": -0.71}, "mean_basin_volumes_Å3": {"Y": 15.6, "Pd": 24.6, "Cu": 18.8}}, "ground_state": {"method": "r²SCAN", "program": "our DFT code", "energy_above_hull_meV_per_atom": 46, "magnetic_order": "none"}, "run_times": {"this_property": ["Our DFT code, r²SCAN single point with Bader charges (12 atoms, 384 k-points): 80 s on 4 vCPUs (Intel Xeon)."]}}